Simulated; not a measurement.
{"formula": "HgCd2S3", "space_group": "Cc", "property": "band gap under pressure", "method": {"name": "r²SCAN+rVV10, from cells of slightly less and more volume with the shape and atoms relaxed, at 0 K", "program": "dft", "known_error": "In our tests of r²SCAN on nine mostly stiff crystals without moments, the gap's dE/d ln V was on average 1.0 eV from the measured one and its dE/dP 7 meV per GPa, though a soft crystal's error per GPa can be many times that."}, "notes": ["The slopes leave out spin–orbit coupling, which can change them.", "The remaining notes are on the crystal's structure and ground state.", "Without spin–orbit coupling, a narrow gap in r²SCAN+rVV10 of a compound of Sb, Te, Hg or Tl can be too wide as well as too narrow."], "values": {"gap_slope_with_pressure_meV_per_GPa": 30.4, "gap_slope_with_log_volume_eV": -1.91, "least_direct_gap_slope_with_log_volume_eV": -1.91, "hydrostatic_bulk_modulus_GPa": 62.7}, "structure": {"cell": {"a": 7.182, "b": 12.437, "c": 7.189, "beta": 109.53}, "sites": [["Hg", "4a", 0, 0.0843, 0], ["Cd", "4a", 0.0003, 0.25, 0.5001], ["Cd", "4a", 0.4991, 0.0828, 0.4999], ["S", "4a", 0.3734, 0.4159, 0.123], ["S", "4a", 0.3743, 0.2482, 0.6266], ["S", "4a", 0.3776, 0.0836, 0.1264]], "relaxed_in": "r²SCAN+rVV10", "starting_structure": "a calculated one from the Alexandria database"}, "ground_state": {"method": "r²SCAN+rVV10", "program": "dft", "energy_above_hull_meV_per_atom": 18, "band_gap_eV": 0.9, "band_gap_with_spin_orbit_eV": 0.88, "magnetic_order": "none"}, "notes_on_the_results": {"notes": ["With 2% less and more volume (steps of 0.02 in ln V), and the shape and atoms relaxed, the pressure changes by +1.31 and −1.20 GPa, which is a bulk modulus of 62.7 GPa. Each 1% of volume changes a by 0.33%, b by 0.34% and c by 0.32%, and the angles too.", "The r²SCAN+rVV10 gap changes by +38 meV when squeezed and by −38 meV when stretched, so dE/d ln V is −1.91 eV and dE/dP is 30.4 meV per GPa.", "The gap stays direct, so the least direct gap has nearly the same slope."]}, "run_times": {"this_property": ["r²SCAN+rVV10 relaxation in a fixed cell, 7 runs (12 atoms, 135 k-points): from 37 s (1 step) to 1.9 min (4 steps) on 16 vCPUs (AMD EPYC), summing to 6.0 min.", "r²SCAN+rVV10 single point with band energies, 3 runs (12 atoms, bands at 24 k-points): from 21 s (84 k-points) to 25 s (80 k-points) on 16 vCPUs, summing to 70 s.", "Together these used 1.9 vCPU-hours."]}}